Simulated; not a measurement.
{"formula": "Ni3S2", "space_group": "R32", "property": "relaxed structure and ground state", "method": {"name": "rev-vdW-DF2", "program": "VASP 6.6.1", "in_general": "The crystal is relaxed with density functional theory in VASP, a plane-wave PAW code, using rev-vdW-DF2, a nonlocal van der Waals functional, with spin. DFT starts from a learned potential's guess (PET-MAD or PET-OMat) where that lies near the starting structure, and from the starting structure too where the guess goes far. A few collinear magnetic orders are tried wherever a moment survives, and the relaxation keeps the starting symmetry unless such an order lowers it. All this is at 0 K, for perfectly ordered crystals, without zero-point energy, spin–orbit coupling or a Hubbard U. VASP gives the energies, forces and stresses, and our own optimiser moves the atoms and the cell, with the stress corrected for the finite cutoff."}, "values": {"volume_Å3_per_atom": 13.27, "density_g_per_cm3": 6.01, "formation_energy_eV_per_atom": -0.421, "band_gap_eV": 0.0, "magnetic_order": "none"}, "structure": {"cell": {"a": 5.703, "c": 7.066}, "sites": [["Ni", "9d", 0.745, 0, 0], ["S", "6c", 0, 0, 0.2478]], "relaxed_in": "rev-vdW-DF2", "starting_structure": "a measured one from the Crystallography Open Database", "before_relaxation": {"space_group": "R32", "cell": {"a": 5.746, "c": 7.135}, "sites": [["Ni", "9d", 0.747, 0, 0], ["S", "6c", 0, 0, 0.245]]}}, "measured": ["Measured at an unlisted temperature: a = 5.746 Å and c = 7.135 Å (Fleet, American Mineralogist 62, 341, 1977; COD 9000564). The relaxed volume is 2.4% smaller. In the measured cell, the relaxed fractional coordinates put every atom within 0.02 Å of its measured place."], "notes_on_the_results": {"notes": ["Relaxed Ni₃S₂: space group R32, 5 atoms in the primitive cell, 13.27 Å³ per atom, 6.01 g/cm³", "Neighbours: Ni has 4 S (2 at 2.24 and 2 at 2.28 Å) and 4 Ni (2 at 2.48 and 2 at 2.52 Å) [NiS₄ tetrahedron, angles 101 to 127°]. S has 6 Ni (3 at 2.24 and 3 at 2.28 Å).", "Formation energy: −0.421 eV per atom, from ferromagnetic fcc Ni (space group Fm-3m) and orthorhombic S₈ (space group Fddd).", "Magnetism: no moments. No lower state came from starting with parallel spins.", "Band gap (rev-vdW-DF2): none, so it is a metal. The density of states at the Fermi level, averaged over about 0.1 eV, is 0.41 per eV per atom."]}, "run_times": {"this_calculation": ["The learned potential PET-OMat, first guess at the structure, which DFT may not use (5 atoms): 16 s on 4 vCPUs (Intel Xeon).", "VASP, rev-vdW-DF2 single point, 5 runs (5 atoms): from 29 s (80 k-points, spin-polarised, light settings) to 49 s (686 k-points) on 16 vCPUs, summing to 3.2 min.", "The learned potential PET-OMat, finite-difference Hessian to precondition DFT's relaxation (5 atoms): 9 s on 4 vCPUs (Intel Xeon).", "VASP, rev-vdW-DF2 relaxation (5 atoms, 500 k-points, 3 steps): 69 s on 16 vCPUs (Intel Xeon).", "VASP, rev-vdW-DF2 single point with band energies (5 atoms, 686 k-points, bands at 182 k-points): 69 s on 16 vCPUs (Intel Xeon).", "Together these used 90 vCPU-minutes."]}}